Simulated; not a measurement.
{"formula": "Mg2AgIn", "space_group": "P4/mmm", "property": "electric field gradients and quadrupole couplings", "method": {"name": "r²SCAN", "program": "dft", "known_error": "In our tests on 74 crystals, 83 quadrupole couplings of various elements lay typically 10% from the measured ones, and within 25% four times in five, though small ones can be far off."}, "notes": ["The gradients are for atoms at rest. Vzz is the tensor's principal value of largest size. A coupling is the size of eQVzz/h, for the isotope's tabulated quadrupole moment Q (Stone, IAEA, INDC(NDS)-0833, 2021).", "Spin–orbit coupling is left out, which can move the gradients at and beside In. In our tests it moved some heavy elements' by next to nothing, and Bi's in Bi₂Se₃ by over half."], "caution": "Some of these results are doubtful; see the notes after them.", "structure": {"cell": {"a": 3.336, "c": 7.307}, "sites": [["Mg", "2g", 0, 0, 0.221], ["Ag", "1c", 0.5, 0.5, 0], ["In", "1d", 0.5, 0.5, 0.5]], "relaxed_in": "r²SCAN", "starting_structure": "a calculated one from the Alexandria database"}, "values": {"sites": {"Mg": {"Vzz_1e21_V_per_m2": 0.21, "asymmetry": 0.0, "isotope": "25Mg", "quadrupole_coupling_size_MHz": 1.02, "highest_NQR_line_MHz": 0.307}, "Ag": {"Vzz_1e21_V_per_m2": 3.33, "asymmetry": 0.0}, "In": {"Vzz_1e21_V_per_m2": -1.87, "asymmetry": 0.0, "Vzz_axis": "along c", "isotope": "115In", "quadrupole_coupling_size_MHz": 34.8, "highest_NQR_line_MHz": 5.8}}}, "ground_state": {"method": "r²SCAN", "program": "dft", "energy_above_hull_meV_per_atom": 16, "magnetic_order": "none"}, "notes_on_the_results": {"notes": ["By Löwdin's projections, In's p orbital along the axis of Vzz holds 1.18 electrons, and the two across it 0.88 each on average. These counts move charge from anions to cations, so they compare only between sites with like neighbours, and to about 0.03 electron. In our tests such counts followed large changes of a gradient, but not always those of about 10%.", "At Mg and Ag, a coarser mesh of k-points may change the gradient by up to a quarter, or by 0.04 × 10²¹ V/m² where it is small.", "The remaining notes are on the crystal's structure and ground state.", "The crystal's relaxation began in space group Pmmm with 4 atoms in the primitive cell, and ended within 0.03 Å of the higher symmetry of space group P4/mmm."]}, "run_times": {"this_property": ["r²SCAN single point with electric field gradients (4 atoms, 12,500 k-points): 12 s on 16 vCPUs (AMD EPYC).", "r²SCAN single point with electric field gradients (4 atoms, 4,624 k-points): 19 s on 4 vCPUs (AMD EPYC).", "r²SCAN single point (4 atoms, 2,700 k-points): 17 s on 4 vCPUs (AMD EPYC).", "Together these used 5.6 vCPU-minutes."]}}